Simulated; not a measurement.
{"formula": "BaGa2Se2S2", "space_group": "Cccm", "property": "electronic permittivity and Born charges", "method": {"name": "HSE06 perturbation theory, with the ions held, on the structure from r²SCAN+rVV10", "program": "dft", "known_error": "In our tests of HSE06 on 19 crystals without moments, the electronic permittivity was typically 2% from the measured one, and at worst 35% too low."}, "notes": ["The indices and the reflectance, at normal incidence, hold well below the gap and above the vibrations, and the polarisability is by Clausius and Mossotti's relation. A single permittivity is a mean over directions, and the single index and the reflectance follow from the mean electronic permittivity. The principal indices are listed lowest first, and the birefringence is their spread.", "Tensors have x along a and y in the plane of a and b, and a Born tensor is that of the atom at its site's listed position, with a row for each direction of the field.", "The structure's stability wasn't tested in HSE06.", "The remaining notes are on the crystal's structure and ground state.", "The gap in r²SCAN+rVV10 is typically 20 to 30% too narrow, by our tests."], "values": {"electronic_permittivity": 4.93, "refractive_index": 2.22, "principal_refractive_indices": [2.086, 2.204, 2.359], "birefringence": 0.273, "reflectance_below_the_gap": 0.143, "electronic_polarisability_Å3_per_formula_unit": 25.7, "electronic_permittivity_tensor": [[5.57, 0, 0], [0, 4.86, 0], [0, 0, 4.35]], "born_charges_e": [{"site": "Ba", "mean": 2.68, "tensor": [[1.99, 0, 0], [0, 2.87, 0], [0, 0, 3.19]]}, {"site": "Ga", "mean": 2.49, "tensor": [[3.58, -0.25, 0], [0.01, 2.18, 0], [0, 0, 1.71]]}, {"site": "Se", "mean": -1.81, "tensor": [[-2.07, 0.27, 0], [0.24, -2.03, 0], [0, 0, -1.32]]}, {"site": "S", "mean": -2.03, "tensor": [[-2.51, -0.34, 0], [-0.33, -1.59, 0], [0, 0, -1.98]]}]}, "structure": {"cell": {"a": 6.145, "b": 11.006, "c": 11.214}, "sites": [["Ba", "4a", 0, 0, 0.25], ["Ga", "8l", 0.0077, 0.2567, 0], ["Se", "8l", 0.2431, 0.9156, 0], ["S", "8k", 0.25, 0.25, 0.1556]], "relaxed_in": "r²SCAN+rVV10", "starting_structure": "a calculated one, made by putting other elements into a structure from the Materials Project or the Crystallography Open Database and relaxing it with the learned potential PET-OMat"}, "ground_state": {"method": "r²SCAN+rVV10", "program": "dft", "energy_above_hull_meV_per_atom": 11, "magnetic_order": "none"}, "run_times": {"this_property": ["HSE06 single point (14 atoms, 18 k-points): 18 s on 16 vCPUs (AMD EPYC).", "HSE06 DFPT permittivity and Born charges with their ground state (14 atoms, 18 k-points, further k-points of its own for the field's response): 91 s on 32 vCPUs (AMD EPYC).", "Together these used 53 vCPU-minutes."]}}